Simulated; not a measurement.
{"material": "amorphous Al₆₃Zr₂₇Hf₁₀ oxide", "nominal_atomic_percent": {"Al": 23.46, "Hf": 3.72, "O": 62.76, "Zr": 10.06}, "how_its_cells_were_made": "The learned potential PET-MAD-S 1.6 cooled 6 melts of about 102 atoms (starting temperature 3600 to 4300 K) at 79 to 94 K/ps, with its pressure corrected to DFT's, to 45% of their starting temperature, and then to 300 K in a few ps. VASP, in r²SCAN+rVV10 without spin, then relaxed each glass's atoms and volume at 0 K. Springs kept the hot anions from pairing. So fast a quench leaves more disorder than a real glass has, and the composition may really crystallise or unmix.", "cell": "Number 6 of 6. One cell's values scatter about the glass's.", "atoms_in_the_cell": {"Al": 24, "Hf": 4, "O": 64, "Zr": 10}, "structure": {"method": "A learned potential's quench, last relaxed in r²SCAN+rVV10 by our DFT code.", "cubic_cell_side_angstrom": 10.486, "positions_angstrom": {"Al": [[6.47, 10.25, 5.34], [1.71, 4.32, 0.46], [3.68, 3.61, 2.35], [6.24, 10.41, 0.78], [2.9, 6.46, 2.6], [7.43, 5.56, 9.51], [3.74, 8.87, 4.64], [9.94, 0.51, 3.75], [2.14, 6.78, 9.34], [9.42, 2.66, 1.34], [2.55, 1.25, 0.19], [8.08, 8.55, 2.93], [9.09, 9.96, 0.55], [4.12, 9.28, 9.65], [1.49, 8.81, 0.89], [9.67, 8.29, 9.01], [0.05, 0.98, 9.07], [1.52, 4.32, 7.8], [8.88, 9.34, 6.12], [6.97, 9.91, 8.53], [4.33, 4.95, 8.45], [7.1, 1.91, 2.67], [4.44, 8.28, 7.21], [4.94, 8.23, 2.22]], "Hf": [[6.03, 2.7, 10.4], [1.52, 9.21, 6.93], [0.59, 1.93, 5.94], [9.61, 5.78, 0.93]], "O": [[2.48, 4.72, 9.25], [1.65, 1.63, 9.25], [7.72, 9.87, 1.66], [1.83, 6.16, 4.07], [4.96, 9.49, 5.76], [4.58, 3.17, 8.92], [6.56, 0.75, 9.68], [4.74, 1.66, 6.42], [7.78, 9.13, 4.65], [9.26, 7.11, 2.44], [5.55, 8.87, 8.53], [5.18, 7.03, 6.17], [4.53, 4.56, 6.55], [4.01, 7.34, 3.82], [7.41, 5.5, 0.83], [7.05, 5.76, 4.42], [9.37, 4.31, 2.45], [9.85, 1.87, 7.73], [0.09, 8.32, 5.69], [5.97, 5.68, 8.57], [7.71, 2.64, 1.04], [9.79, 0.33, 5.51], [8.92, 6.59, 9.63], [10.35, 8.75, 0.26], [2.15, 9.68, 4.47], [8.85, 8.04, 7.36], [3.94, 0.63, 9.84], [8.95, 1.68, 2.91], [1.65, 5.59, 6.59], [0.8, 7.47, 8.29], [2.11, 2.96, 6.93], [4.44, 6.61, 1.59], [5.11, 3.95, 1.28], [6.79, 3.53, 3.38], [0.12, 9.86, 8.34], [9.9, 9.41, 3.03], [7.44, 10.31, 6.87], [9.8, 1.07, 0.23], [1.02, 6.12, 0.21], [0.96, 1.51, 3.92], [6.47, 1.2, 4.3], [9.7, 3.38, 5.6], [5.72, 1.35, 1.61], [1.98, 0.0, 1.32], [6.57, 7.66, 2.61], [1.76, 7.82, 2.27], [1.93, 0.62, 6.64], [7.53, 3.72, 9.21], [2.68, 8.3, 10.2], [2.49, 4.88, 1.95], [7.06, 3.55, 6.08], [3.62, 6.69, 8.3], [4.3, 9.71, 3.09], [9.73, 6.05, 4.87], [2.64, 2.67, 1.14], [8.29, 9.37, 9.55], [8.26, 5.5, 7.24], [3.78, 2.26, 3.6], [10.31, 4.54, 8.04], [5.12, 9.1, 0.66], [0.02, 3.76, 0.42], [3.27, 9.55, 8.0], [4.4, 4.68, 3.84], [2.93, 7.96, 6.09]], "Zr": [[8.61, 3.44, 7.53], [8.58, 4.38, 4.25], [0.35, 7.54, 3.8], [6.44, 5.62, 6.4], [3.43, 1.46, 7.86], [3.34, 5.99, 5.48], [10.09, 6.36, 6.85], [2.72, 0.59, 3.17], [6.07, 5.54, 2.43], [5.32, 2.9, 4.98]]}}, "density": {"method": "The volume that VASP's r²SCAN+rVV10 gave after the learned potential's quench.", "known_error": "It was 4% from the measured density (root mean square) in 45 oxide glasses and dense films.", "g_per_cm3": 4.75}, "thermal_conductivity": {"method": "Calculated by the harmonic theory of Allen and Feldman, in r²SCAN+rVV10 without spin, by our plane-wave PAW DFT code. That relaxed the cell's atoms again at its volume, to 0.003 eV/Å, and found its force constants by perturbation theory, at 500 eV and Γ. They were interpolated to 4×4×4 wavevectors, with the long-ranged forces of the Born charges. A mode's diffusivity sums its couplings to the others by the heat flux, and we gave that sum's delta function a Gaussian's standard deviation of 1.4 meV, which is four spacings of the lower half of the modes. The modes have Bose–Einstein statistics, and the structure is frozen at every temperature. Anharmonicity, the long free paths of sound waves, any electrons' heat and a film's interfaces are left out.", "known_error": "It usually reads low, and it failed its check on films. For about 55 bulk oxide glasses at room temperature, it gave a median 0.8 of the measured value, and 0.65 to 1.1 for eight in ten. About a quarter of those were measured as diffusivities, which we multiplied by our own heat capacities. For 19 oxide and nitride films the median was 0.8 too, but that range was 0.5 to 1.6, and it predicted the changes between one laboratory's films no better than assuming none. In–Zn and In–Ga–Zn oxides read 0.45 to 0.75, and no oxide of Hf or Zr could be checked. Other temperatures are nearly unchecked, and the cold values can be much lower still, as Si₃N₄'s was at 100 K.", "at_300_k_w_per_m_k": 1.11, "along_x_y_and_z_at_300_k_w_per_m_k": [1.07, 1.05, 1.21], "by_temperature_w_per_m_k": {"100 K": 0.436, "150 K": 0.677, "200 K": 0.865, "250 K": 1.0, "300 K": 1.11, "400 K": 1.24, "500 K": 1.31, "600 K": 1.36}}, "dielectric_response": {"method": "Perturbation theory in r²SCAN+rVV10 by our DFT code, on a shifted 2×2×2 mesh, with the ions' part from the harmonic modes at Γ. One soft mode can dominate that part in a cell.", "known_error": "These weren't themselves checked against measurements. In 356 oxide cells both constants were a median 2% above those of a method in VASP, whose static constant erred by about 25% against measured oxides. That one was 1.6 to 1.8 times too high for five of nine films with much La or Zr, and only 0.4 to 0.6 of the four highest measured constants, those of Nb₂O₅, SrTa₂O₆, LaLuO₃ and a bismuth borate.", "electronic_dielectric_constant": 3.61, "static_dielectric_constant": 14.0, "mean_born_charges_e": {"Al": 2.9, "Hf": 4.91, "O": -2.15, "Zr": 4.84}}, "run_times": ["r²SCAN+rVV10 relaxation, perturbation theory with a field and Allen–Feldman sums in our DFT code (102 atoms): 432 s on 16 vCPUs (AMD EPYC)."]}